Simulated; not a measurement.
{"material": "amorphous Si₂Ta₂O₉ on Si₃Ge", "family": "amorphous insulators on silicon, germanium and other cubic channels", "design": {"channel": "Si3Ge", "host": "Ta", "guest": "Si", "share": 0.5, "nitrogen": 0}, "what": "one periodic stack of amorphous Si₂Ta₂O₉ and Si₃Ge(001), with two interfaces", "formula": "Ta18Ge24O97Si82", "method": "A stack is periodic, with two abrupt interfaces on Si₃Ge(001), and has no native oxide, interlayer, hydrogen or fixed charge. The insulator has just enough extra anions to take the electrons of the faces' cut bonds. The channel is an unstrained, ordered cell of eight atoms, and not a random alloy. The insulator was melted and quenched between the faces by the learned potential PET-MAD, with every mass set to 25 u, under restraints that keep the channel whole, its back bonds free of anions, the anions apart and the film unpolarised. Then r²SCAN relaxed it for up to about eight steps at one k-point, with the channel's inner planes held, and lined up the two sides by the potentials at their atoms. The insulator's edges are medians over 6 cells of the glass alone, which PET-MAD quenched and r²SCAN relaxed. They are from PBE0 with 1/ε∞ of exact exchange, in one snapshot of PET-MAD's zero-point and 300 K vibrations. The channel's edges are HSE06's at r²SCAN's lattice, with the valence edge raised as spin–orbit coupling raises r²SCAN's. The code is our DFT code, but for the channel's lattice and spin–orbit shift and the glass's ε∞, which are VASP's.", "check_against_measurements": {"summary": "This method failed its check, against internal photoemission from one group on 12 channels and photoemission from seven groups on silicon. Between channels, a change in the insulator's conduction edge over the channel's valence edge was 0.68 eV off (root mean square), where 0.5 was allowed and predicting no change gives 0.70. A change of insulator was 0.69 eV off for electrons, against 0.64, and 0.87 for holes, against 0.92. Without silica, both were about twice as far off as predicting no change. Against internal photoemission, the conduction edges of insulators other than silica lay 0.5 eV too low on silicon, on average, and 0.5 eV too high on germanium. Barriers for holes were 0.7 eV too high on average, and Al₂O₃'s and HfO₂'s on silicon 0.9 to 2.3 eV too high. Nine of the alloy channels weren't compared, SiGe among them. The channel's gap, which the barrier for electrons subtracts, is unchecked, as are the density, the permittivity and the bonds.", "properties": {}}, "caveats": ["The potential feels no long-range field, and it sets where the ions near the interface end up, and so the interface's dipole. Melting eight pairs again in r²SCAN moved their mean barriers by up to 0.7 eV, and the standard errors leave that out.", "A stack has a gap if r²SCAN gives it over 0.3 eV at its one k-point. The others are averaged in, and the mean is unsound if they are the majority.", "By our own rule, a cell is partly crystallised if its cations' strongest Bragg peak is over half a perfect crystal's. Glassy ones have 0.15 to 0.4 of it, and some lie between.", "The hybrid's gaps of these glasses can miss those of real films by about 2 eV either way. Silica's is 9.9 eV against a measured 8.9 (Afanas'ev and Stesmans, 2000)."], "against_photoemission": "This very pair wasn't compared. In the check's Si₀.₆Hf₀.₄O₂ on Si, the insulator's conduction edge over the channel's valence edge is 0.28 eV above one group's measured value, and the barrier for holes is 1.22 eV above one group's measured value. In the check's SiO₂ on Si, the insulator's conduction edge over the channel's valence edge is 0.11 eV below the median of 3 series of measurements (whose values span 0.2 eV), and the barrier for holes is 1.13 eV above the median of 5 series of measurements (whose values span 0.5 eV). In the check's Ta₂O₅ on Si, the barrier for holes is 0.53 eV above one group's measured value. This design may miss by another amount.", "this_stack": {"electron_barrier_ev": 0.425, "hole_barrier_ev": 5.418, "r2scan_gap_at_one_k_point_ev": 0.093}, "mean_of_all_stacks": {"electron_barrier_ev": 1.018, "hole_barrier_ev": 4.824, "percent_with_a_gap": 60.0}, "partly_crystallised": false, "strongest_bragg_peak_of_the_cations": 0.301, "mean_atom_of_the_channel_faces": {"bonds_to_insulator_anions": 2.188, "bonds_to_insulator_cations": 0.0, "bonds_along_the_face": 0.0, "share_with_under_four_bonds": 0.062}, "largest_force_left_ev_angstrom": 0.228, "quench_ps": 13.8, "structure_from_learned_potential": {"lattice_angstrom": [[10.99, 0.0, 0.0], [0.0, 10.99, 0.0], [0.0, 0.0, 31.775]], "sites_fractional": [["Si", 0.9731, 0.9762, 0.4367], ["Si", 0.2667, 0.2968, 0.4371], ["Si", 0.9997, 0.541, 0.448], ["Si", 0.2218, 0.7264, 0.4389], ["Si", 0.4994, 0.0449, 0.4301], ["Si", 0.7319, 0.2004, 0.4518], ["Si", 0.4884, 0.4764, 0.4302], ["Si", 0.7583, 0.7767, 0.4369], ["Ge", 0.1118, 0.3929, 0.3937], ["Si", 0.3643, 0.1503, 0.3886], ["Ge", 0.1227, 0.8736, 0.394], ["Si", 0.3709, 0.6258, 0.3933], ["Ge", 0.6328, 0.358, 0.391], ["Si", 0.871, 0.1303, 0.3957], ["Ge", 0.6124, 0.8839, 0.3935], ["Si", 0.8715, 0.6321, 0.3926], ["Si", 0.9985, 0.2521, 0.3495], ["Ge", 0.2488, 0.0034, 0.3484], ["Si", 0.9984, 0.7502, 0.3474], ["Ge", 0.249, 0.5009, 0.3467], ["Si", 0.5004, 0.2541, 0.3445], ["Ge", 0.7502, 0.0028, 0.3482], ["Si", 0.4959, 0.7503, 0.3486], ["Ge", 0.7491, 0.5003, 0.348], ["Si", 0.1236, 0.1264, 0.3026], ["Si", 0.3764, 0.3736, 0.3026], ["Si", 0.1236, 0.6264, 0.3026], ["Si", 0.3764, 0.8736, 0.3026], ["Si", 0.6236, 0.1264, 0.3026], ["Si", 0.8764, 0.3736, 0.3026], ["Si", 0.6236, 0.6264, 0.3026], ["Si", 0.8764, 0.8736, 0.3026], ["Si", 0.9986, 0.0014, 0.2604], ["Si", 0.2514, 0.2486, 0.2604], ["Si", 0.9986, 0.5014, 0.2604], ["Si", 0.2514, 0.7486, 0.2604], ["Si", 0.4986, 0.0014, 0.2604], ["Si", 0.7514, 0.2486, 0.2604], ["Si", 0.4986, 0.5014, 0.2604], ["Si", 0.7514, 0.7486, 0.2604], ["Ge", 0.1236, 0.3736, 0.2171], ["Si", 0.3764, 0.1264, 0.2171], ["Ge", 0.1236, 0.8736, 0.2171], ["Si", 0.3764, 0.6264, 0.2171], ["Ge", 0.6236, 0.3736, 0.2171], ["Si", 0.8764, 0.1264, 0.2171], ["Ge", 0.6236, 0.8736, 0.2171], ["Si", 0.8764, 0.6264, 0.2171], ["Si", 0.9986, 0.2486, 0.1729], ["Ge", 0.2514, 0.0014, 0.1729], ["Si", 0.9986, 0.7486, 0.1729], ["Ge", 0.2514, 0.5014, 0.1729], ["Si", 0.4986, 0.2486, 0.1729], ["Ge", 0.7514, 0.0014, 0.1729], ["Si", 0.4986, 0.7486, 0.1729], ["Ge", 0.7514, 0.5014, 0.1729], ["Si", 0.1236, 0.1264, 0.1297], ["Si", 0.3764, 0.3736, 0.1297], ["Si", 0.1236, 0.6264, 0.1297], ["Si", 0.3764, 0.8736, 0.1297], ["Si", 0.6236, 0.1264, 0.1297], ["Si", 0.8764, 0.3736, 0.1297], ["Si", 0.6236, 0.6264, 0.1297], ["Si", 0.8764, 0.8736, 0.1297], ["Si", 0.998, 0.0014, 0.0887], ["Si", 0.2579, 0.2414, 0.0862], ["Si", 0.0042, 0.4941, 0.0873], ["Si", 0.2515, 0.7513, 0.0895], ["Si", 0.5032, 0.9957, 0.0883], ["Si", 0.7538, 0.2446, 0.0875], ["Si", 0.5008, 0.4992, 0.0879], ["Si", 0.7561, 0.7425, 0.0877], ["Ge", 0.1318, 0.3647, 0.0437], ["Si", 0.3885, 0.1203, 0.0432], ["Ge", 0.1211, 0.874, 0.0465], ["Si", 0.3949, 0.6461, 0.05], ["Ge", 0.6175, 0.3637, 0.0446], ["Si", 0.9041, 0.1431, 0.0455], ["Ge", 0.6179, 0.8547, 0.0457], ["Si", 0.8839, 0.6221, 0.0447], ["Si", 0.0151, 0.3145, 0.9829], ["Ge", 0.2713, 0.978, 0.0028], ["Si", 0.0341, 0.7206, 0.0045], ["Ge", 0.2548, 0.5249, 0.0125], ["Si", 0.5337, 0.2117, 0.9977], ["Ge", 0.7473, 0.0187, 0.0202], ["Si", 0.4832, 0.7755, 0.9889], ["Ge", 0.77, 0.472, 0.0056], ["Ta", 0.2889, 0.807, 0.8389], ["O", 0.1221, 0.54, 0.642], ["O", 0.8803, 0.3563, 0.9965], ["O", 0.5574, 0.8585, 0.9539], ["Ta", 0.4898, 0.688, 0.5952], ["Si", 0.376, 0.5273, 0.8525], ["Si", 0.6031, 0.8376, 0.8341], ["O", 0.7465, 0.6882, 0.6794], ["O", 0.7929, 0.4288, 0.7042], ["Ta", 0.3788, 0.8949, 0.5138], ["O", 0.9752, 0.226, 0.5293], ["O", 0.4088, 0.1783, 0.6825], ["O", 0.3869, 0.7747, 0.5624], ["O", 0.4986, 0.5258, 0.5724], ["O", 0.3797, 0.3898, 0.4502], ["O", 0.1066, 0.6444, 0.4565], ["O", 0.2284, 0.2581, 0.7359], ["Si", 0.9445, 0.0286, 0.7994], ["Ta", 0.9014, 0.0543, 0.5295], ["Ta", 0.9949, 0.1484, 0.8974], ["O", 0.0856, 0.4594, 0.8616], ["O", 0.8299, 0.0405, 0.7683], ["O", 0.2001, 0.2438, 0.5691], ["O", 0.5493, 0.7904, 0.6436], ["O", 0.8982, 0.802, 0.8829], ["O", 0.4984, 0.5378, 0.8245], ["O", 0.0707, 0.4071, 0.946], ["O", 0.9828, 0.7784, 0.9609], ["O", 0.2522, 0.879, 0.7929], ["Si", 0.9202, 0.867, 0.928], ["O", 0.5139, 0.4433, 0.9138], ["O", 0.6817, 0.7169, 0.8262], ["O", 0.6753, 0.3759, 0.7944], ["O", 0.638, 0.0124, 0.6315], ["O", 0.4478, 0.298, 0.7759], ["O", 0.176, 0.1499, 0.6518], ["O", 0.9966, 0.9861, 0.9189], ["O", 0.8645, 0.8767, 0.4462], ["O", 0.1389, 0.6252, 0.9921], ["O", 0.2892, 0.7808, 0.482], ["Si", 0.614, 0.4515, 0.591], ["O", 0.0391, 0.4097, 0.7048], ["O", 0.9735, 0.1764, 0.7021], ["O", 0.596, 0.1392, 0.4523], ["O", 0.7672, 0.2192, 0.662], ["Ta", 0.3993, 0.317, 0.7188], ["O", 0.1569, 0.1486, 0.884], ["O", 0.4937, 0.2393, 0.9498], ["O", 0.5722, 0.5279, 0.4715], ["O", 0.3808, 0.1342, 0.8887], ["Ta", 0.9071, 0.3267, 0.6802], ["O", 0.7106, 0.6973, 0.9187], ["O", 0.2463, 0.0493, 0.9532], ["O", 0.9403, 0.3852, 0.6262], ["Si", 0.6701, 0.8378, 0.9232], ["O", 0.379, 0.6259, 0.6374], ["O", 0.6441, 0.8997, 0.8782], ["O", 0.7382, 0.3322, 0.4799], ["O", 0.8698, 0.5601, 0.4798], ["Ta", 0.1272, 0.1318, 0.7234], ["O", 0.3168, 0.4633, 0.7], ["O", 0.1112, 0.7397, 0.85], ["O", 0.4988, 0.6235, 0.7085], ["O", 0.4956, 0.6424, 0.9657], ["Ta", 0.6509, 0.5352, 0.6992], ["Si", 0.4278, 0.5421, 0.9374], ["Si", 0.3045, 0.0815, 0.6658], ["Si", 0.0145, 0.5058, 0.6084], ["O", 0.3521, 0.8419, 0.9891], ["O", 0.9148, 0.5542, 0.9107], ["O", 0.6402, 0.515, 0.6362], ["Si", 0.3685, 0.6036, 0.6868], ["O", 0.6931, 0.5843, 0.7552], ["O", 0.0659, 0.0786, 0.7755], ["Ta", 0.0983, 0.576, 0.8195], ["O", 0.0125, 0.0071, 0.4862], ["O", 0.4079, 0.9936, 0.4668], ["O", 0.9274, 0.3097, 0.89], ["O", 0.9181, 0.6213, 0.6162], ["O", 0.1095, 0.54, 0.7639], ["O", 0.9816, 0.6794, 0.6936], ["O", 0.3286, 0.4708, 0.9653], ["O", 0.2489, 0.0136, 0.708], ["Ta", 0.1116, 0.5692, 0.7009], ["Si", 0.9664, 0.7762, 0.8399], ["O", 0.5489, 0.387, 0.7053], ["O", 0.461, 0.8021, 0.8377], ["Ta", 0.6894, 0.1696, 0.615], ["Si", 0.8812, 0.7054, 0.6561], ["Ta", 0.6637, 0.546, 0.8126], ["O", 0.5542, 0.9036, 0.5221], ["O", 0.7935, 0.1163, 0.4901], ["Si", 0.5823, 0.2642, 0.7957], ["O", 0.3674, 0.6086, 0.8955], ["O", 0.7865, 0.9079, 0.9454], ["Si", 0.68, 0.8265, 0.5288], ["O", 0.7213, 0.4707, 0.5558], ["O", 0.0049, 0.1875, 0.9572], ["O", 0.9251, 0.0954, 0.8441], ["O", 0.6269, 0.9344, 0.7974], ["O", 0.0674, 0.4677, 0.5637], ["O", 0.2768, 0.608, 0.8245], ["O", 0.3327, 0.013, 0.6228], ["Ta", 0.465, 0.2843, 0.8917], ["O", 0.5929, 0.305, 0.5977], ["O", 0.7216, 0.4885, 0.9528], ["O", 0.7972, 0.9128, 0.54], ["Ta", 0.0991, 0.3309, 0.5235], ["Ta", 0.7236, 0.4912, 0.4963], ["O", 0.6667, 0.9465, 0.7165], ["O", 0.0436, 0.4312, 0.4804], ["Si", 0.6866, 0.0176, 0.7618], ["Ta", 0.1924, 0.087, 0.5877], ["O", 0.645, 0.1158, 0.993], ["Ta", 0.6826, 0.8725, 0.663], ["O", 0.262, 0.925, 0.8815], ["O", 0.2763, 0.0008, 0.5432], ["O", 0.9366, 0.6434, 0.8191], ["O", 0.8501, 0.8491, 0.645], ["O", 0.212, 0.2585, 0.4837], ["O", 0.7087, 0.7427, 0.4865], ["O", 0.623, 0.1491, 0.7671], ["Si", 0.264, 0.0573, 0.9034], ["O", 0.3457, 0.3845, 0.8612], ["O", 0.9616, 0.884, 0.8072], ["O", 0.0378, 0.0321, 0.5761], ["O", 0.7284, 0.5069, 0.8667], ["Si", 0.7657, 0.5623, 0.9122], ["O", 0.5681, 0.2412, 0.8471], ["O", 0.2505, 0.6751, 0.7059], ["Si", 0.9973, 0.4344, 0.9031], ["O", 0.6448, 0.7347, 0.5678], ["O", 0.8054, 0.1411, 0.5775]]}, "structure_after_r2scan": {"lattice_angstrom": [[10.99, 0.0, 0.0], [0.0, 10.99, 0.0], [0.0, 0.0, 31.775]], "sites_fractional": [["Si", 0.9788, 0.9708, 0.4312], ["Si", 0.2742, 0.2903, 0.4324], ["Si", 0.0104, 0.5309, 0.4401], ["Si", 0.229, 0.7213, 0.4336], ["Si", 0.5059, 0.0395, 0.4263], ["Si", 0.7363, 0.2017, 0.443], ["Si", 0.4942, 0.4721, 0.4263], ["Si", 0.765, 0.7718, 0.4329], ["Ge", 0.1164, 0.3866, 0.3916], ["Si", 0.3691, 0.1446, 0.3864], ["Ge", 0.1296, 0.8703, 0.3911], ["Si", 0.3785, 0.6231, 0.3912], ["Ge", 0.6362, 0.3532, 0.3885], ["Si", 0.8791, 0.1264, 0.3925], ["Ge", 0.6155, 0.8783, 0.3922], ["Si", 0.8754, 0.6289, 0.3905], ["Si", 0.0004, 0.2511, 0.3475], ["Ge", 0.2507, 0.003, 0.3463], ["Si", 0.9991, 0.7498, 0.3458], ["Ge", 0.2513, 0.5015, 0.3457], ["Si", 0.5007, 0.2528, 0.3429], ["Ge", 0.7513, 0.0019, 0.3471], ["Si", 0.4974, 0.7499, 0.3469], ["Ge", 0.7511, 0.4999, 0.3467], ["Si", 0.1236, 0.1264, 0.3026], ["Si", 0.3764, 0.3736, 0.3026], ["Si", 0.1236, 0.6264, 0.3026], ["Si", 0.3764, 0.8736, 0.3026], ["Si", 0.6236, 0.1264, 0.3026], ["Si", 0.8764, 0.3736, 0.3026], ["Si", 0.6236, 0.6264, 0.3026], ["Si", 0.8764, 0.8736, 0.3026], ["Si", 0.9986, 0.0014, 0.2604], ["Si", 0.2514, 0.2486, 0.2604], ["Si", 0.9986, 0.5014, 0.2604], ["Si", 0.2514, 0.7486, 0.2604], ["Si", 0.4986, 0.0014, 0.2604], ["Si", 0.7514, 0.2486, 0.2604], ["Si", 0.4986, 0.5014, 0.2604], ["Si", 0.7514, 0.7486, 0.2604], ["Ge", 0.1236, 0.3736, 0.2171], ["Si", 0.3764, 0.1264, 0.2171], ["Ge", 0.1236, 0.8736, 0.2171], ["Si", 0.3764, 0.6264, 0.2171], ["Ge", 0.6236, 0.3736, 0.2171], ["Si", 0.8764, 0.1264, 0.2171], ["Ge", 0.6236, 0.8736, 0.2171], ["Si", 0.8764, 0.6264, 0.2171], ["Si", 0.9986, 0.2486, 0.1729], ["Ge", 0.2514, 0.0014, 0.1729], ["Si", 0.9986, 0.7486, 0.1729], ["Ge", 0.2514, 0.5014, 0.1729], ["Si", 0.4986, 0.2486, 0.1729], ["Ge", 0.7514, 0.0014, 0.1729], ["Si", 0.4986, 0.7486, 0.1729], ["Ge", 0.7514, 0.5014, 0.1729], ["Si", 0.1236, 0.1264, 0.1297], ["Si", 0.3764, 0.3736, 0.1297], ["Si", 0.1236, 0.6264, 0.1297], ["Si", 0.3764, 0.8736, 0.1297], ["Si", 0.6236, 0.1264, 0.1297], ["Si", 0.8764, 0.3736, 0.1297], ["Si", 0.6236, 0.6264, 0.1297], ["Si", 0.8764, 0.8736, 0.1297], ["Si", 0.9948, 0.0044, 0.0895], ["Si", 0.2551, 0.2449, 0.0847], ["Si", 0.0002, 0.4986, 0.0856], ["Si", 0.2525, 0.7502, 0.09], ["Si", 0.5028, 0.9961, 0.087], ["Si", 0.752, 0.2457, 0.0865], ["Si", 0.4991, 0.5006, 0.087], ["Si", 0.7517, 0.7456, 0.0858], ["Ge", 0.1301, 0.373, 0.0412], ["Si", 0.3869, 0.122, 0.0414], ["Ge", 0.1216, 0.8769, 0.0492], ["Si", 0.3934, 0.6477, 0.0479], ["Ge", 0.6177, 0.3674, 0.0422], ["Si", 0.9115, 0.1513, 0.0447], ["Ge", 0.6198, 0.8621, 0.0409], ["Si", 0.8814, 0.6281, 0.0407], ["Si", 0.0221, 0.3261, 0.9789], ["Ge", 0.2691, 0.9734, 0.0043], ["Si", 0.0355, 0.7357, 0.003], ["Ge", 0.248, 0.536, 0.0093], ["Si", 0.534, 0.2126, 0.9958], ["Ge", 0.7467, 0.0356, 0.0238], ["Si", 0.4778, 0.7731, 0.9888], ["Ge", 0.7731, 0.47, 0.0023], ["Ta", 0.2994, 0.8127, 0.8368], ["O", 0.1253, 0.5352, 0.6386], ["O", 0.8803, 0.3561, 0.9865], ["O", 0.5339, 0.8457, 0.9454], ["Ta", 0.4979, 0.6771, 0.5905], ["Si", 0.3714, 0.5304, 0.8505], ["Si", 0.6136, 0.8214, 0.8299], ["O", 0.7476, 0.675, 0.6748], ["O", 0.7971, 0.4196, 0.695], ["Ta", 0.3855, 0.888, 0.5091], ["O", 0.9828, 0.2229, 0.5227], ["O", 0.4064, 0.166, 0.6785], ["O", 0.3978, 0.7637, 0.5571], ["O", 0.5054, 0.5177, 0.5655], ["O", 0.3846, 0.386, 0.4456], ["O", 0.115, 0.6376, 0.4496], ["O", 0.2258, 0.2512, 0.731], ["Si", 0.9325, 0.0403, 0.7983], ["Ta", 0.9057, 0.0525, 0.5223], ["Ta", 0.966, 0.1476, 0.8985], ["O", 0.074, 0.4674, 0.8576], ["O", 0.8259, 0.0515, 0.7631], ["O", 0.2077, 0.2344, 0.5639], ["O", 0.5525, 0.7816, 0.6394], ["O", 0.9156, 0.8183, 0.8847], ["O", 0.4911, 0.5299, 0.8202], ["O", 0.069, 0.4238, 0.9415], ["O", 0.9997, 0.8206, 0.9617], ["O", 0.265, 0.8948, 0.7923], ["Si", 0.8974, 0.8739, 0.9316], ["O", 0.5013, 0.4424, 0.9101], ["O", 0.6824, 0.6953, 0.8199], ["O", 0.6615, 0.3538, 0.7916], ["O", 0.6463, 0.001, 0.6246], ["O", 0.4372, 0.2889, 0.7713], ["O", 0.1777, 0.1428, 0.6457], ["O", 0.8859, 0.02, 0.926], ["O", 0.8705, 0.8726, 0.4413], ["O", 0.1354, 0.6389, 0.9868], ["O", 0.2951, 0.7764, 0.477], ["Si", 0.6178, 0.4408, 0.5857], ["O", 0.0428, 0.4044, 0.7004], ["O", 0.9792, 0.1658, 0.6977], ["O", 0.6032, 0.1335, 0.4475], ["O", 0.7776, 0.2096, 0.6544], ["Ta", 0.3979, 0.3063, 0.7139], ["O", 0.1123, 0.0787, 0.8813], ["O", 0.4916, 0.2342, 0.9465], ["O", 0.5825, 0.5218, 0.4665], ["O", 0.3256, 0.1606, 0.8916], ["Ta", 0.9148, 0.3159, 0.6746], ["O", 0.6721, 0.6708, 0.904], ["O", 0.2226, 0.0304, 0.9537], ["O", 0.9529, 0.3723, 0.621], ["Si", 0.6504, 0.81, 0.919], ["O", 0.3832, 0.614, 0.6319], ["O", 0.6529, 0.8837, 0.8742], ["O", 0.7466, 0.3291, 0.4737], ["O", 0.8778, 0.5473, 0.4738], ["Ta", 0.126, 0.122, 0.723], ["O", 0.3174, 0.4532, 0.6943], ["O", 0.1166, 0.7545, 0.8441], ["O", 0.5002, 0.6118, 0.7035], ["O", 0.4954, 0.6364, 0.9653], ["Ta", 0.6519, 0.5221, 0.6948], ["Si", 0.4229, 0.5463, 0.9353], ["Si", 0.3002, 0.0704, 0.6619], ["Si", 0.0217, 0.4972, 0.6042], ["O", 0.3452, 0.8393, 0.9871], ["O", 0.8985, 0.5577, 0.9054], ["O", 0.638, 0.5073, 0.6308], ["Si", 0.3704, 0.5923, 0.6814], ["O", 0.6942, 0.5573, 0.7511], ["O", 0.0594, 0.0831, 0.7754], ["Ta", 0.0956, 0.5859, 0.817], ["O", 0.0202, 0.0038, 0.4804], ["O", 0.4136, 0.9908, 0.4635], ["O", 0.9196, 0.315, 0.8884], ["O", 0.9192, 0.6081, 0.6117], ["O", 0.1007, 0.5493, 0.7609], ["O", 0.9837, 0.675, 0.6881], ["O", 0.3165, 0.4783, 0.9607], ["O", 0.2422, 0.0044, 0.704], ["Ta", 0.1121, 0.5649, 0.6976], ["Si", 0.9698, 0.7906, 0.8398], ["O", 0.5488, 0.3746, 0.6997], ["O", 0.4695, 0.7937, 0.831], ["Ta", 0.6933, 0.1606, 0.6086], ["Si", 0.8806, 0.6942, 0.6511], ["Ta", 0.6569, 0.5255, 0.8095], ["O", 0.5619, 0.8941, 0.5158], ["O", 0.8007, 0.1146, 0.4829], ["Si", 0.5642, 0.2464, 0.7947], ["O", 0.3702, 0.6174, 0.8922], ["O", 0.7663, 0.8367, 0.9492], ["Si", 0.688, 0.8199, 0.5243], ["O", 0.7289, 0.4592, 0.552], ["O", 0.0309, 0.2, 0.9512], ["O", 0.9039, 0.1117, 0.8407], ["O", 0.6476, 0.9129, 0.7926], ["O", 0.077, 0.4634, 0.5597], ["O", 0.2749, 0.6135, 0.8217], ["O", 0.3318, 0.9982, 0.62], ["Ta", 0.4437, 0.2832, 0.8913], ["O", 0.5933, 0.2951, 0.5921], ["O", 0.7122, 0.4824, 0.9499], ["O", 0.8036, 0.909, 0.5338], ["Ta", 0.1091, 0.3258, 0.5186], ["Ta", 0.733, 0.485, 0.4924], ["O", 0.6692, 0.9447, 0.7116], ["O", 0.0574, 0.4297, 0.4768], ["Si", 0.6857, 0.01, 0.7582], ["Ta", 0.1956, 0.0788, 0.583], ["O", 0.6491, 0.1217, 0.9894], ["Ta", 0.6845, 0.8652, 0.6586], ["O", 0.2902, 0.9231, 0.8817], ["O", 0.2858, 0.9933, 0.5397], ["O", 0.9376, 0.6582, 0.8189], ["O", 0.8503, 0.837, 0.6397], ["O", 0.2203, 0.2508, 0.479], ["O", 0.7188, 0.7343, 0.4827], ["O", 0.602, 0.1288, 0.7665], ["Si", 0.2414, 0.0461, 0.9048], ["O", 0.3319, 0.391, 0.8587], ["O", 0.9479, 0.8953, 0.8064], ["O", 0.0421, 0.0266, 0.5696], ["O", 0.7227, 0.4781, 0.8619], ["Si", 0.7492, 0.5467, 0.907], ["O", 0.5375, 0.2248, 0.8452], ["O", 0.2542, 0.6663, 0.7003], ["Si", 0.9881, 0.4413, 0.9], ["O", 0.6526, 0.7298, 0.5639], ["O", 0.8063, 0.1387, 0.5698]]}, "definitions": "The barrier for holes is the channel's valence edge less the insulator's, and that for electrons is the insulator's conduction edge less the channel's. By our own rule, the glass's valence edge passes over one filled level for every 20 anions, which in oxides usually puts it 0.2 to 0.7 eV under the highest, and with nitrogen can put it further. Its conduction edge passes over up to as many empty levels that are spread over fewer than ten atoms.", "run_times": ["r²SCAN and HSE06 on the channel's crystal in our DFT code (8 atoms): 120 s on 16 vCPUs (Intel Xeon).", "melt, quench and vibrations of the glass with PET-MAD, 6 runs (104 atoms): 1,718 to 2,191 s each on 4 vCPUs (AMD EPYC).", "r²SCAN relaxation of the glass in our DFT code, 6 runs (104 atoms): 182 to 539 s each on 16 vCPUs (AMD EPYC, Intel Xeon).", "levels of the glass in our DFT code, once with HSE06 and twice with dielectric-dependent PBE0, 6 runs (104 atoms): 229 to 577 s each on 16 vCPUs (AMD EPYC, Intel Xeon).", "melt and quench of the insulator on the channel with PET-MAD, 10 runs (221 atoms): 585 to 1,958 s each on 16 vCPUs (AMD EPYC, Intel Xeon).", "r²SCAN relaxation of the stack in our DFT code, 10 runs (221 atoms): 124 to 564 s each on 16 vCPUs (AMD EPYC, Intel Xeon)."]}